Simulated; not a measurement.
{"material": "amorphous SiO₂/largely crystalline HfO₂ with an oxide layer of 50% Be and 50% Cs", "family": "dipole layers between amorphous silica and largely crystalline hafnia", "design": {"dopant": "Cs", "codopant": "Be", "share": 50}, "added_cations_1e14_per_cm2": {"Be": 3.63, "Cs": 3.63}, "method": "Learned potentials made this structure. NEP89 quenched the two films, and PET-MAD relaxed them, and then, with every mass set to 25 u, melted the middle of the stack at 5000 K, held it at 3200 K for 4.5 ps, cooled it to 1400 K in 9 ps and then to 100 K, and relaxed it. r²SCAN at 500 eV (PAW, Γ point, dipole correction) then relaxed it for up to 12 steps, towards 0.12 eV/Å. Atoms tagged 0 stayed where the potentials put them, and those tagged 2 moved as one body. The undoped stacks' and crystalline oxides' values were calculated beforehand in the DFT code, with the same PAW files. A threshold shift is the vacuum step of a blank, which is the same stack with a layer of HfO₂, less this stack's.", "check_against_measurements": "This method missed its check: for six elements, differences between mean shifts were 0.32 V off, where 0.25 was allowed and predicting no change gives 0.44. That supports a large change's direction, and not its size. The other quantities are unchecked. No measured shift was compared for Be. No measured shift was compared for Cs.", "limits": "There is no silicon channel, gate metal or fixed charge, and the layer was put at the interface by hand. The potentials have no explicit long-range electrostatics. PET-MAD's energies favour large dipoles more than r²SCAN's do, so it probably exaggerates differences between layers. The slab's free faces can set its gap. The melt's height is fixed by an assumed volume for each oxide, which the added thickness mostly repeats.", "note": "This is one small glass. Its step scatters from glass to glass by 0.6 to 1.2 V, depending on the layer, so only the mean of many is a prediction. A state's shares are as the DFT code divides it among the atoms, and another division would give other shares.", "zero_of_the_shifts": "The blank only adds HfO₂ to HfO₂, which should shift nothing, yet its vacuum step lies 0.26 ± 0.05 V from that of the stack with no layer, for an unknown cause. So the zero of these shifts is unsure by about that much, and those from the blank were mostly more negative than the measured ones.", "threshold_shift_of_all_cells_V": {"mean": -1.373, "standard_error": 0.101, "cells": 124, "mean_from_the_stack_with_no_layer": -1.105}, "r2SCAN": {"vacuum_step_hafnia_less_silica_eV": -0.546, "slab_gap_eV": 4.113, "highest_filled_state_shares": {"Si": 0.0, "O": 0.92, "Hf": 0.04, "Cs": 0.02, "Be": 0.02}, "lowest_empty_state_shares": {"Si": 0.0, "O": 0.39, "Hf": 0.61, "Cs": 0.0, "Be": 0.0}, "threshold_shift_V": -0.702, "largest_force_left_eV_per_angstrom": 0.086, "dopants": {"Be": {"effective_coordination_number": 3.35, "oxygen_bond_angstrom": 1.587, "share_of_its_oxygens_on_Si": 0.27, "share_of_its_oxygens_on_Hf": 0.73}, "Cs": {"effective_coordination_number": 7.54, "oxygen_bond_angstrom": 3.187, "share_of_its_oxygens_on_Si": 0.67, "share_of_its_oxygens_on_Hf": 0.33}}, "Si_O_Si_bridges": 47, "oxygens_on_one_Si": 3, "O_O_bonds": 0}, "structure_from_the_learned_potentials": {"cell_angstrom": [10.5, 10.5, 29.0], "elements": "Si O O O O O O Si O Si O O Si O Si Si O O O O O O O Si O Si Si Si O Si O O Si O Si O O O Si Si O O O O O O Si Si O O O O O O Si Si O O O O O Si Si O O O O Si O Si O Si Hf O O Hf O O Hf Hf Hf O O Hf O O Hf O O O O O O Hf Hf O O Hf O O O O O O O O Hf O O Hf O O Hf Hf O O Hf O O O O O O Hf O Hf O O O Hf O O O Hf Hf Hf Hf O O O O O Hf Hf Cs O Be Cs Be O O O Be Be O Cs O Cs", "tags": "11101010101011101001100101010110001111101001011000011100110100110100000121111222111222112121221211121112111222122122121122212111121221212121222211111111111111", "positions_angstrom": [[7.563, 4.073, 11.94], [2.056, 0.918, 11.832], [9.668, 5.942, 14.403], [4.388, 4.452, 6.144], [2.876, 8.837, 11.625], [7.135, 4.186, 6.077], [2.899, 3.65, 11.683], [8.097, 5.47, 6.453], [7.019, 2.535, 12.177], [2.338, 1.19, 5.889], [6.421, 1.324, 9.905], [5.652, 2.505, 7.522], [5.674, 7.551, 9.682], [6.94, 6.558, 9.961], [10.122, 5.506, 12.961], [0.326, 8.301, 8.514], [8.299, 8.774, 11.958], [5.387, 7.601, 8.122], [7.51, 8.94, 7.056], [6.395, 0.006, 12.31], [3.962, 5.748, 12.957], [2.685, 3.723, 7.857], [7.8, 0.941, 7.646], [2.608, 5.16, 12.188], [9.202, 10.196, 5.5], [6.0, 1.398, 11.507], [0.176, 9.542, 5.832], [2.72, 7.66, 10.519], [9.549, 5.746, 5.752], [2.958, 2.109, 11.04], [9.978, 6.758, 11.895], [5.148, 8.707, 5.86], [6.307, 1.23, 8.294], [0.181, 9.492, 7.446], [1.888, 9.879, 12.388], [6.512, 5.136, 12.542], [9.73, 8.372, 9.729], [4.226, 7.163, 10.218], [7.325, 5.199, 9.173], [5.132, 10.328, 6.117], [9.102, 4.277, 12.467], [1.743, 5.409, 5.917], [5.978, 4.854, 8.358], [2.121, 6.26, 11.078], [0.517, 6.892, 7.724], [3.579, 1.86, 9.511], [5.527, 6.215, 13.349], [0.481, 6.482, 6.15], [0.49, 7.967, 5.364], [2.345, 2.781, 5.431], [3.814, 0.568, 5.571], [6.173, 8.918, 10.366], [1.78, 8.302, 9.34], [1.194, 5.008, 13.043], [2.765, 4.144, 6.286], [6.256, 7.944, 6.792], [7.717, 4.132, 10.305], [5.827, 6.142, 14.907], [8.501, 5.274, 8.028], [4.476, 1.737, 11.808], [6.557, 0.323, 5.454], [7.849, 10.387, 6.385], [6.669, 8.94, 11.916], [0.338, 9.335, 11.98], [1.267, 0.123, 5.259], [1.349, 2.499, 9.899], [5.297, 0.058, 7.742], [2.272, 2.344, 8.602], [1.971, 1.234, 7.472], [5.749, 4.013, 6.968], [7.004, 6.656, 6.173], [9.737, 8.269, 11.388], [9.859, 2.262, 23.306], [4.635, 0.412, 19.38], [7.049, 0.594, 20.111], [0.389, 6.06, 19.628], [9.969, 4.541, 16.662], [3.461, 4.01, 23.732], [2.019, 7.509, 22.21], [4.61, 5.759, 23.298], [2.998, 3.864, 18.282], [7.647, 4.448, 15.927], [1.138, 6.321, 17.78], [9.857, 5.761, 23.314], [5.859, 5.76, 21.713], [5.901, 0.508, 23.68], [0.55, 2.107, 19.652], [1.742, 7.541, 20.085], [8.71, 7.512, 23.741], [4.556, 8.207, 18.68], [8.713, 0.518, 23.74], [4.432, 3.854, 19.935], [8.71, 4.01, 23.736], [4.608, 9.256, 23.304], [0.52, 9.38, 19.516], [0.609, 9.254, 21.729], [9.95, 10.014, 17.843], [8.231, 3.989, 17.817], [2.025, 9.313, 18.147], [0.652, 4.012, 23.678], [6.631, 5.686, 17.916], [2.214, 4.357, 16.564], [4.33, 2.417, 17.861], [3.137, 9.258, 21.916], [6.81, 7.367, 20.048], [1.844, 0.526, 20.078], [2.91, 7.509, 17.721], [8.388, 2.262, 21.916], [0.653, 0.511, 23.679], [7.274, 7.511, 22.207], [7.364, 9.263, 18.245], [3.461, 7.509, 23.731], [9.86, 9.26, 23.316], [5.521, 5.562, 19.592], [8.387, 9.263, 21.929], [3.133, 5.759, 21.915], [8.472, 0.609, 18.582], [0.616, 2.26, 21.723], [6.968, 3.978, 19.93], [9.768, 0.513, 20.129], [0.607, 5.764, 21.727], [3.14, 2.258, 21.922], [5.902, 4.016, 23.679], [5.699, 2.265, 19.479], [3.462, 0.507, 23.735], [5.853, 9.286, 19.603], [3.386, 0.195, 16.138], [7.082, 2.145, 17.931], [9.069, 5.457, 18.994], [7.275, 0.512, 22.212], [1.448, 4.082, 19.839], [8.386, 5.762, 21.926], [5.901, 7.506, 23.675], [8.092, 7.26, 18.345], [7.272, 4.012, 22.207], [3.116, 0.567, 18.012], [4.608, 2.259, 23.311], [9.709, 7.792, 19.499], [5.862, 2.266, 21.728], [9.507, 2.472, 18.446], [0.651, 7.511, 23.688], [5.862, 9.255, 21.722], [2.023, 4.009, 22.206], [2.024, 0.508, 22.208], [1.045, 2.326, 14.907], [2.98, 8.057, 15.897], [6.87, 5.851, 16.053], [10.03, 8.76, 15.148], [2.909, 9.478, 15.281], [1.774, 2.081, 18.052], [5.924, 7.738, 12.739], [2.081, 9.818, 13.967], [9.016, 5.404, 15.702], [0.896, 5.071, 16.822], [8.247, 6.816, 16.422], [9.476, 1.275, 10.414], [3.857, 5.736, 18.39], [5.304, 2.663, 15.045]]}, "structure_after_r2SCAN": {"cell_angstrom": [10.5, 10.5, 29.0], "elements": "Si O O O O O O Si O Si O O Si O Si Si O O O O O O O Si O Si Si Si O Si O O Si O Si O O O Si Si O O O O O O Si Si O O O O O O Si Si O O O O O Si Si O O O O Si O Si O Si Hf O O Hf O O Hf Hf Hf O O Hf O O Hf O O O O O O Hf Hf O O Hf O O O O O O O O Hf O O Hf O O Hf Hf O O Hf O O O O O O Hf O Hf O O O Hf O O O Hf Hf Hf Hf O O O O O Hf Hf Cs O Be Cs Be O O O Be Be O Cs O Cs", "tags": "11101010101011101001100101010110001111101001011000011100110100110100000121111222111222112121221211121112111222122122121122212111121221212121222211111111111111", "positions_angstrom": [[7.434, 4.15, 11.954], [1.986, 0.892, 11.71], [9.542, 6.051, 14.399], [4.388, 4.452, 6.144], [2.766, 8.787, 11.646], [7.135, 4.186, 6.077], [2.769, 3.64, 11.7], [8.097, 5.47, 6.453], [6.907, 2.611, 12.184], [2.338, 1.19, 5.889], [6.396, 1.368, 9.904], [5.652, 2.505, 7.522], [5.634, 7.585, 9.679], [6.922, 6.612, 9.942], [9.981, 5.586, 12.958], [0.326, 8.301, 8.514], [8.205, 8.825, 11.871], [5.387, 7.601, 8.122], [7.51, 8.94, 7.056], [6.342, 0.066, 12.276], [3.793, 5.824, 12.789], [2.685, 3.723, 7.857], [7.8, 0.941, 7.646], [2.445, 5.178, 12.093], [9.202, 10.196, 5.5], [5.93, 1.459, 11.497], [0.176, 9.542, 5.832], [2.664, 7.654, 10.492], [9.549, 5.746, 5.752], [2.887, 2.121, 11.019], [9.847, 6.794, 11.85], [5.148, 8.707, 5.86], [6.307, 1.23, 8.294], [0.181, 9.492, 7.446], [1.759, 9.885, 12.3], [6.358, 5.213, 12.508], [9.668, 8.344, 9.66], [4.184, 7.185, 10.209], [7.313, 5.242, 9.171], [5.132, 10.328, 6.117], [8.953, 4.345, 12.527], [1.743, 5.409, 5.917], [5.978, 4.854, 8.358], [2.006, 6.232, 10.919], [0.517, 6.892, 7.724], [3.56, 1.875, 9.512], [5.323, 6.328, 13.214], [0.481, 6.482, 6.15], [0.49, 7.967, 5.364], [2.345, 2.781, 5.431], [3.814, 0.568, 5.571], [6.099, 9.0, 10.285], [1.768, 8.357, 9.316], [1.042, 5.078, 12.961], [2.765, 4.144, 6.286], [6.256, 7.944, 6.792], [7.67, 4.193, 10.329], [5.442, 6.377, 14.778], [8.501, 5.274, 8.028], [4.4, 1.765, 11.799], [6.557, 0.323, 5.454], [7.849, 10.387, 6.385], [6.584, 9.017, 11.834], [0.224, 9.375, 11.847], [1.267, 0.123, 5.259], [1.321, 2.537, 9.865], [5.297, 0.058, 7.742], [2.272, 2.344, 8.602], [1.971, 1.234, 7.472], [5.749, 4.013, 6.968], [7.004, 6.656, 6.173], [9.63, 8.291, 11.308], [9.253, 2.566, 23.017], [4.062, 0.616, 19.059], [6.45, 0.867, 19.836], [-0.19, 6.313, 19.335], [9.459, 4.748, 16.614], [2.855, 4.315, 23.443], [1.413, 7.814, 21.922], [4.004, 6.063, 23.009], [2.389, 4.152, 17.988], [7.186, 4.687, 15.746], [0.642, 6.559, 17.499], [9.252, 6.066, 23.025], [5.253, 6.064, 21.424], [5.295, 0.813, 23.391], [-0.051, 2.395, 19.376], [1.169, 7.816, 19.78], [8.104, 7.817, 23.452], [3.979, 8.118, 18.894], [8.107, 0.822, 23.451], [3.849, 4.221, 19.639], [8.105, 4.314, 23.447], [4.002, 9.561, 23.015], [-0.058, 9.675, 19.222], [0.003, 9.559, 21.44], [9.34, 10.276, 17.547], [7.654, 4.252, 17.662], [1.486, 9.61, 17.893], [0.046, 4.317, 23.39], [6.083, 6.055, 17.636], [1.648, 4.552, 16.224], [3.718, 2.698, 17.641], [2.531, 9.562, 21.628], [6.345, 7.684, 19.801], [1.257, 0.837, 19.798], [2.373, 7.743, 17.629], [7.782, 2.567, 21.628], [0.047, 0.816, 23.39], [6.668, 7.816, 21.918], [6.712, 9.527, 17.941], [2.855, 7.814, 23.442], [9.254, 9.565, 23.027], [4.888, 5.98, 19.269], [7.782, 9.568, 21.64], [2.527, 6.064, 21.626], [7.854, 0.874, 18.312], [0.01, 2.565, 21.434], [6.385, 4.27, 19.619], [9.18, 0.771, 19.835], [0.001, 6.068, 21.438], [2.534, 2.563, 21.633], [5.296, 4.32, 23.39], [5.101, 2.594, 19.218], [2.856, 0.812, 23.446], [5.266, 9.533, 19.36], [2.957, 0.506, 15.942], [6.464, 2.419, 17.674], [8.47, 5.758, 18.816], [6.67, 0.817, 21.923], [0.868, 4.368, 19.568], [7.78, 6.067, 21.637], [5.295, 7.81, 23.386], [7.564, 7.582, 18.081], [6.666, 4.317, 21.918], [2.528, 0.885, 17.772], [4.002, 2.564, 23.022], [9.18, 8.076, 19.195], [5.256, 2.57, 21.439], [8.877, 2.712, 18.228], [0.046, 7.816, 23.4], [5.256, 9.56, 21.433], [1.417, 4.314, 21.917], [1.419, 0.813, 21.919], [0.376, 2.436, 14.808], [2.747, 8.333, 15.87], [6.433, 6.098, 15.923], [9.735, 8.926, 15.002], [2.617, 9.701, 15.195], [1.145, 2.365, 17.766], [5.803, 7.812, 12.594], [1.823, 9.893, 13.874], [8.592, 5.618, 15.593], [0.368, 5.319, 16.514], [7.853, 7.041, 16.192], [9.448, 1.356, 10.406], [3.338, 5.943, 17.921], [4.717, 2.994, 14.849]]}, "run_times": ["melt and quench of 2 cells with the learned potential PET-MAD, 64 runs (158 atoms): 2,095 to 4,221 s each on 4 vCPUs (AMD EPYC, Intel Xeon).", "r²SCAN relaxation, 125 runs (158 atoms): 93 to 1,151 s each on 16 vCPUs (AMD EPYC, Intel Xeon).", "HSE06 single point, 4 runs (158 atoms): 336 to 896 s each on 16 vCPUs (AMD EPYC, Intel Xeon)."]}